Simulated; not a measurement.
{"formula": "Li4RuTcO6", "space_group": "C2", "property": "Bader charges", "method": {"name": "r²SCAN, with Bader's analysis of the density", "program": "our DFT code", "known_error": "In our tests on over 100 crystals, our DFT code's and VASP's mean charges of an element differed by 0.01 e in the median, and by about 0.3 e at most, in perchlorates, where our DFT code's match a calculation with all the electrons."}, "notes": ["Sites are numbered by element in the order of the structure's list, and are given only where an element's atoms differ by 0.05 e or more.", "A Bader charge is not an oxidation state: in a salt it's usually smaller, and in an alloy it also counts how the atoms share the space.", "Our own script averages the atoms' charges, and gives any maximum of the density on a bond between two like atoms of a non-metal or metalloid to those atoms.", "The remaining notes are on the crystal's structure and ground state.", "r²SCAN can choose the wrong magnetic order, or give one to a crystal that really has none."], "caution": "The crystal's structure or ground state is in some doubt; see the notes after the results.", "values": {"mean_charges_e": {"Li": 0.9, "Ru": 1.63, "Tc": 2.07, "O": -1.22}, "charges_of_unlike_sites_e": {"O1": -1.24, "O2": -1.19, "O3": -1.23}, "mean_basin_volumes_Å3": {"Li": 2.8, "Ru": 10.7, "Tc": 9.9, "O": 12.3}}, "structure": {"cell": {"a": 5.156, "b": 8.41, "c": 5.201, "beta": 110.01}, "sites": [["Li", "2a", 0, 0, 0], ["Li", "2a", 0, 0.3312, 0], ["Li", "2a", 0, 0.6603, 0], ["Li", "2b", 0, 0.4973, 0.5], ["Ru", "2b", 0, 0.1505, 0.5], ["Tc", "2b", 0, 0.8448, 0.5], ["O", "4c", 0.2447, 0.6699, 0.7242], ["O", "4c", 0.25, 0.4959, 0.2389], ["O", "4c", 0.251, 0.3243, 0.7248]], "relaxed_in": "r²SCAN", "starting_structure": "a calculated one from the Open Quantum Materials Database"}, "ground_state": {"method": "r²SCAN", "program": "our DFT code", "energy_above_hull_meV_per_atom": 6, "magnetic_order": "antiferromagnetic"}, "notes_on_the_results": {"notes": ["The remaining notes are on the crystal's structure and ground state.", "In its magnetic order, a distortion strains the crystal by up to 0.3% and shifts atoms by up to 0.03 Å, which is averaged out in the structure that is given.", "Without a U, the gap in r²SCAN of a compound with moments on an open d shell can be several times too narrow.", "The ground state leaves out spin–orbit coupling, which is strong on Ru, and can change or remove the moments, and with them the order and any gap."]}, "run_times": {"this_property": ["Our DFT code, r²SCAN single point with Bader charges (24 atoms, 224 k-points, spin-polarised): 62 s on 16 vCPUs (AMD EPYC)."]}}